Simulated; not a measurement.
{"formula": "CoMn3(PO4)4", "space_group": "Pm", "property": "relaxed structure and formation energy", "method": {"name": "r²SCAN+U (U = 2.3 eV on Co and 1.7 eV on Mn)", "program": "dft", "known_error": "On oxides and halides with a U in our tests, it missed measured formation enthalpies by 0.03 eV per atom and volumes by 1% on average. Its competing phases and elements may have used any of our builds. Put on one zero, their energies agreed within 0.13 meV per atom in nine of ten, but about one magnetic run in fifty ended in another state."}, "notes": ["A learned potential took the relaxation's first steps, and DFT finished it. No distortion of lower symmetry was looked for, except any that an order of spins or orbitals brings, so the crystal may be unstable against one.", "The hull is built from a list of measured and predicted phases of these elements, in the same method. Most of those were relaxed by a learned potential and then loosely by DFT, which in a few left the potential's cell as it was.", "The energies of the metals with a U, and of O₂, F₂ and Cl₂, each have a shift that is fitted to measured formation enthalpies.", "A label such as Mn1 counts that element's sites, in the structure's order.", "The formation energy is relative to Co's fitted energy, Mn's fitted energy, black P (measured enthalpies usually start from red P or else from white P, which lies higher) and O₂'s fitted energy.", "Our list of phases has no other structure of this formula, so none was compared.", "In our tests on oxides, the gap in r²SCAN with a U missed measured ones by 0.5 eV on average, and was about as often too wide as too narrow.", "r²SCAN+U can choose the wrong magnetic order, or give one to a crystal that really has none."], "caution": "Some of these results are doubtful; see the notes after them.", "values": {"formation_energy_eV_per_atom": -2.217, "energy_above_hull_meV_per_atom": 27, "band_gap_eV": 0.74, "gap_is_direct": false, "least_direct_gap_eV": 0.91, "density_g_per_cm3": 3.68, "volume_Å3_per_atom": 11.36, "magnetic_order": "ferrimagnetic", "kind_of_order_is_decided_in_this_method": false, "net_moment_μB_per_formula_unit": 0.0, "dimensions_of_bonding": 3, "is_polar": true, "nearest_neighbours_Å": {"P–O": 1.52, "Co–O": 1.86, "Mn–O": 1.86}, "neighbours": {"Co": "6 O at 1.86 to 2.16 Å [CoO₆ octahedron, uneven bonds, angles 67 to 115°]", "Mn1 and Mn3": "6 O (4 at 1.86 to 1.99 and 2 at 2.30 Å) [MnO₆ octahedron, uneven bonds, angles 63 to 124°]", "Mn2": "6 O at 1.86 to 2.24 Å [MnO₆ octahedron, uneven bonds, angles 65 to 121°]", "P1, P2, P3 and P4": "4 O at 1.52 to 1.56 Å", "O1, O3, O5, O6, O7 and O8": "1 P at 1.53 to 1.54 Å and 1 Mn at 1.86 to 1.88 Å (P–O–Mn 131 to 136°)", "O2 and O4": "1 P at 1.52 to 1.53 Å and 1 Co at 1.86 to 1.88 Å (P–O–Co 136 to 139°)", "O9 and O11": "1 P at 1.55 to 1.56 Å, 1 Co at 2.06 to 2.16 Å and 1 Mn at 2.02 to 2.24 Å", "O10 and O12": "1 P at 1.55 Å and 2 Mn (1 at 1.98 to 1.99 and 1 at 2.30 Å)"}, "shortest_distances_of_other_pairs_Å": {"Co–Mn": 3.78, "Mn–Mn": 3.86}, "lowest_mixture_of_other_formulas": [{"formula": "MnPO4", "space_group": "P2_1/c", "share_of_atoms": 0.75, "formation_energy_eV_per_atom": -2.34, "structure_is_by_analogy": true}, {"formula": "Co2P2O7", "space_group": "P2_1/c", "share_of_atoms": 0.229, "formation_energy_eV_per_atom": -2.133, "structure_is_from": "the Materials Project"}, {"formula": "O2", "share_of_atoms": 0.021}], "energy_above_that_mixture_meV_per_atom": 27}, "structure": {"cell": {"a": 4.783, "b": 5.9, "c": 9.66, "beta": 90.1}, "sites": [["Co", "1a", 0.0313, 0, -0.003], ["Mn", "1a", 0.3905, 0, 0.4886], ["Mn", "1b", 0.552, 0.5, 0.0551], ["Mn", "1b", 0.8921, 0.5, 0.5596], ["P", "1a", 0.5784, 0, 0.1797], ["P", "1a", 0.8696, 0, 0.6779], ["P", "1b", 0.0849, 0.5, 0.8713], ["P", "1b", 0.37, 0.5, 0.3691], ["O", "1a", 0.1844, 0, 0.6519], ["O", "1a", 0.2645, 0, 0.1542], ["O", "1a", 0.6322, 0, 0.3354], ["O", "1a", 0.8237, 0, 0.8345], ["O", "1b", 0.129, 0.5, 0.7142], ["O", "1b", 0.322, 0.5, 0.2127], ["O", "1b", 0.6852, 0.5, 0.3954], ["O", "1b", 0.7678, 0.5, 0.8953], ["O", "2c", 0.2321, 0.295, 0.9401], ["O", "2c", 0.222, 0.2964, 0.4388], ["O", "2c", 0.73, 0.2029, 0.1091], ["O", "2c", 0.7216, 0.2039, 0.6088]], "relaxed_in": "r²SCAN+U (U = 2.3 eV on Co and 1.7 eV on Mn)", "before_relaxation": {"source": "a calculated one from the Materials Project", "space_group": "Pm", "cell": {"a": 4.896, "b": 6.024, "c": 9.821, "beta": 90.23}, "sites": [["Co", "1a", 0, 0, 0], ["Mn", "1a", 0.3996, 0, 0.4899], ["Mn", "1b", 0.5257, 0.5, 0.0551], ["Mn", "1b", 0.901, 0.5, 0.5611], ["P", "1a", 0.5478, 0, 0.1755], ["P", "1a", 0.8859, 0, 0.6757], ["P", "1b", 0.0549, 0.5, 0.8772], ["P", "1b", 0.3851, 0.5, 0.3745], ["O", "1a", 0.197, 0, 0.6559], ["O", "1a", 0.237, 0, 0.1535], ["O", "1a", 0.615, 0, 0.3284], ["O", "1a", 0.8275, 0, 0.8303], ["O", "1b", 0.1139, 0.5, 0.7228], ["O", "1b", 0.322, 0.5, 0.221], ["O", "1b", 0.6969, 0.5, 0.3946], ["O", "1b", 0.7404, 0.5, 0.8937], ["O", "2c", 0.1965, 0.2977, 0.9467], ["O", "2c", 0.2418, 0.3001, 0.4461], ["O", "2c", 0.6966, 0.1986, 0.1039], ["O", "2c", 0.7417, 0.1996, 0.6043]]}}, "notes_on_the_results": {"notes": ["Through its 6 O, Co shares an edge with 1 P, and corners with 4 Mn and 4 P. Through their 6 O, Mn1 and Mn3 each share an edge with 1 P, and corners with 4 Mn (Mn–O–Mn 128°) and 4 P. Through its 6 O, Mn2 shares an edge with 1 P, and corners with 4 Co and 4 P. Through its 4 O, each P shares edges with 0 to 1 Co and 0 to 1 Mn, and corners with 0 to 2 Co and 2 to 4 Mn.", "Occupations of the d shells' natural orbitals, out of 1 for each spin, with U = 2.3 eV on Co and 1.7 eV on Mn: Co, majority 1.00 × 3, 0.99 × 2 and minority 1.00, 0.32, 0.26, 0.15, 0.13; Mn1, majority 0.99 × 4, 0.42 and minority 0.23, 0.12, 0.09, 0.07, 0.06; Mn2, majority 0.99 × 3, 0.98, 0.42 and minority 0.23, 0.12, 0.09, 0.07, 0.06; Mn3, majority 0.99 × 4, 0.42 and minority 0.23, 0.12, 0.09, 0.07, 0.06.", "The electrons with a U may settle in several states, and this is the lowest that a search found in this cell.", "The band gap is indirect, from the zone-boundary point k = (0.5, 0, 0) to the zone-boundary point k = (0.5, 0.5, −0.5). Both edges of the gap belong to the spin of the negative moments. The least direct gap within one spin lies at the zone-boundary point k = (0.5, 0, 0). Here k is in the reciprocal axes of the conventional cell."]}, "run_times": {"relaxation_and_ground_state": ["The learned potential PET-OMat, first guess at the structure, which DFT may not use (24 atoms): 9 s on 4 vCPUs (AMD EPYC).", "r²SCAN+U single point, 5 runs (24 atoms, spin-polarised): from 21 s (24 k-points, light settings) to 47 s (36 k-points) on 4 vCPUs (AMD EPYC), summing to 3.0 min.", "r²SCAN+U single point, 41 runs (spin-polarised): from 10 s (24 atoms, 48 k-points, light settings) to 1.7 min (48 atoms, 64 k-points) on 16 vCPUs (AMD EPYC), summing to 16 min.", "r²SCAN+U search for the lowest filling of the orbitals, 2 runs (24 atoms, 12 k-points, spin-polarised, light settings): 43 s to 3.9 min each on 4 vCPUs (AMD EPYC).", "r²SCAN+U relaxation, 3 runs (spin-polarised): from 49 s (24 atoms, 72 k-points, 7 steps) to 86 s (48 atoms, 40 k-points, 8 steps) on 16 vCPUs (AMD EPYC), summing to 3.1 min.", "r²SCAN+U single point with band energies, 2 runs (24 atoms, 128 k-points, spin-polarised): 29 s (bands at 10 k-points) and 57 s (bands at 120 k-points) on 16 vCPUs (AMD EPYC).", "Together these used 6.0 vCPU-hours."]}}